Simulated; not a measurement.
{"formula": "Y4Co2InGe4", "space_group": "C2/m", "property": "electric field gradients and quadrupole couplings", "method": {"name": "r²SCAN", "program": "dft", "known_error": "In our tests on 74 crystals, none a known magnet or with a U, 83 quadrupole couplings lay typically 10% from the measured ones, but small ones can be far off, and in four salts with nearly degenerate d orbitals Fe's Mössbauer splittings were mostly 1.6 to 3 times too large."}, "notes": ["The gradients are for atoms at rest. Vzz is the tensor's principal value of largest size. A coupling is the size of eQVzz/h, for the isotope's tabulated quadrupole moment Q (Stone, IAEA, INDC(NDS)-0833, 2021). A site's number counts its element's sites in the structure's order.", "Spin–orbit coupling is left out, which can move the gradients at and beside In. In our tests it moved some heavy elements' by next to nothing, and Bi's in Bi₂Se₃ by over half.", "The gradients are those of the magnetic state, whose order, uneven filling of the orbitals or slight distortion can give a site a gradient or an asymmetry that the structure's symmetry forbids. Where it makes a site's atoms differ, the largest is given. An NQR line leaves out the hyperfine field of that order, which would split it.", "The remaining notes are on the crystal's structure and ground state.", "r²SCAN can give a metal moments that are too large, or that the real one lacks, and can choose the wrong order."], "caution": "Some of these results are doubtful; see the notes after them.", "structure": {"cell": {"a": 15.409, "b": 4.237, "c": 7.06, "beta": 108.38}, "sites": [["Y", "4i", 0.3468, 0, 0.0575], ["Y", "4i", 0.4079, 0, 0.6087], ["Co", "4i", 0.2196, 0, 0.6302], ["In", "2a", 0, 0, 0], ["Ge", "4i", 0.0679, 0, 0.6588], ["Ge", "4i", 0.2062, 0, 0.2704]], "relaxed_in": "r²SCAN", "starting_structure": "a calculated one from the Open Quantum Materials Database"}, "values": {"sites": {"Y1": {"Vzz_1e21_V_per_m2": -5.53, "asymmetry": 0.51}, "Y2": {"Vzz_1e21_V_per_m2": 3.97, "asymmetry": 0.81}, "Co": {"Vzz_1e21_V_per_m2": -5.29, "asymmetry": 0.95, "isotope": "59Co", "quadrupole_coupling_size_MHz": 53.7, "highest_NQR_line_MHz": 10.4}, "In": {"Vzz_1e21_V_per_m2": -9.69, "asymmetry": 0.47, "Vzz_axis": "along b", "isotope": "115In", "quadrupole_coupling_size_MHz": 181, "highest_NQR_line_MHz": 29.6}, "Ge1": {"Vzz_1e21_V_per_m2": -8.53, "asymmetry": 0.65, "isotope": "73Ge", "quadrupole_coupling_size_MHz": 40.4, "highest_NQR_line_MHz": 6.5}, "Ge2": {"Vzz_1e21_V_per_m2": 9.73, "asymmetry": 0.36, "isotope": "73Ge", "quadrupole_coupling_size_MHz": 46.1, "highest_NQR_line_MHz": 7.61}}}, "ground_state": {"method": "r²SCAN", "program": "dft", "energy_above_hull_meV_per_atom": 0, "magnetic_order": "antiferromagnetic"}, "notes_on_the_results": {"notes": ["By Löwdin's projections, In's p orbital along the axis of Vzz holds 0.91 electrons, and the two across it 0.67 each on average. These counts move charge from anions to cations, so they compare only between sites with like neighbours, and to about 0.03 electron. In our tests such counts followed large changes of a gradient, but not always those of about 10%.", "At Y1, Y2, Co, Ge1 and Ge2, a coarser mesh of k-points may change the gradient by up to a quarter, or by 0.04 × 10²¹ V/m² where it is small.", "Where the asymmetry is near 1, Vzz's sign and axis say little."]}, "run_times": {"this_property": ["r²SCAN single point with electric field gradients, 2 runs (22 atoms, spin-polarised): 87 s (216 k-points) and 2.2 min (432 k-points) on 16 vCPUs (AMD EPYC).", "r²SCAN single point (22 atoms, 216 k-points, spin-polarised): 98 s on 16 vCPUs (AMD EPYC).", "Together these used 85 vCPU-minutes."]}}